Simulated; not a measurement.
{"material": "amorphous B₄₀H₂₇C₂₃N₁₀ at 1.783 g/cm³", "family": "covalent amorphous films", "design": {"base": "B", "second": "N", "second_percent": 10, "third": "H", "third_percent": 27, "fourth": "C", "fourth_percent": 23, "packing": 70}, "nominal_atomic_percent": {"B": 40.0, "C": 23.0, "H": 27.0, "N": 10.0}, "method": "One cell of this glass, which learned potentials quenched from the melt and DFT then relaxed. One cell's values scatter about the glass's. Springs hindered gas molecules from forming while it was hot, and where there is Si they also hinder any O from bonding to C or H. The density is an input. So fast a quench leaves far more dangling bonds than a real film has, and the composition may really crystallise or unmix. VASP then calculated the cells in r²SCAN+rVV10 at one k-point, without spin. A cell counts as relaxed if no force is over 0.15 eV/Å. A learned potential proposes how the ions follow a strain or a field, and directions in which it slides are pinned. That can leave one cell's modulus a fifth too high. The moduli are Voigt's averages, an upper bound. Neighbours are counted within 0.4 Å of the sum of their covalent radii but not across four-membered rings, and their means are over the atoms other than hydrogen. The mean bond length averages each kind of bond's median, and leaves out bonds to hydrogen. The formation energy is from the elements' crystals and molecules, whose runs had their own cutoff and k-meshes, with no correction. The electrons' responses are plain r²SCAN's. The spectrum is of independent electrons on a finer mesh, with the empty bands raised by HSE06's shift. The index is at 633 nm, from ε∞ in a finite field, with that spectrum's dispersion. A defect's absorption can pull a cell's index below √ε∞.", "check_against_measurements": {"summary": "Against measurements on deposited films, at their measured densities, this method's mean error, and its root-mean-square error in a change, were: Young's modulus 15% high and 31% (9 cases, and 4 with no value); index 31% high and 76% (10 cases, and 7 with no value); dielectric constant κ 4% low and 23% (13 cases, and 1 with no value). Over amorphous materials of all sorts, they were 1% high and 2% for 50 bond lengths, and 1% high and 13% for 53 coordination numbers. The index did no better than predicting no change. No formation energy or thermal conductivity was compared.", "properties": {"Young's modulus": {"bar": "missed, with an error in a change of 31%, against a bar of 22% and 143% for predicting no change", "least_change_taken_as_resolved": "37%"}, "dielectric constant κ": {"bar": "missed, with an error in a change of 23%, against a bar of 15% and 40% for predicting no change", "least_change_taken_as_resolved": "27%"}, "mean bond length": {"bar": "missed, with an error in a change of 2.7% among films, against a bar of 2% and 22% for predicting no change", "least_change_taken_as_resolved": "4%"}, "mean coordination number": {"bar": "missed, with an error in a change of 13% (15% among films), against a bar of 10% and 69% for predicting no change", "least_change_taken_as_resolved": "17%"}}, "failed": {"refractive index": "an error in a change of 76%, against a bar of 3.5% and 18% for predicting no change"}}, "atoms_in_the_cell": {"B": 49, "C": 28, "H": 33, "N": 12}, "density_g_per_cm3": 1.783, "youngs_modulus_gpa": 120.21, "mean_coordination": 3.921, "mean_bond_length_angstrom": 1.626, "formation_energy_ev_per_atom": -0.028, "pressure_gpa": -1.291, "bulk_modulus_gpa": 84.576, "shear_modulus_gpa": 47.585, "hse06_gap_between_levels_at_gamma_ev": 0.678, "failures": ["It gave no response to a field. Its ε∞ was very uneven or far too large, as a level in the gap can make it, and is left out."], "structure_from_the_learned_potential": {"cubic_cell_side_angstrom": 9.98, "positions_angstrom": {"B": [[3.165, 5.58, 3.425], [5.828, 5.922, 4.24], [7.118, 5.451, 5.512], [7.605, 3.992, 8.038], [7.799, 7.292, 0.507], [9.712, 3.773, 6.425], [7.02, 1.115, 3.53], [9.036, 7.712, 6.475], [0.206, 7.081, 5.334], [4.584, 2.99, 2.433], [7.628, 6.65, 6.718], [6.303, 0.803, 5.941], [5.611, 2.906, 4.767], [8.841, 9.459, 2.842], [4.455, 9.665, 7.096], [8.669, 2.666, 7.986], [7.617, 5.717, 3.839], [7.214, 4.908, 9.43], [1.726, 5.032, 5.963], [8.641, 1.313, 9.224], [3.22, 6.861, 1.419], [6.958, 8.458, 3.965], [5.426, 8.416, 1.133], [5.792, 6.642, 5.997], [1.209, 8.797, 8.052], [9.847, 8.881, 9.649], [0.052, 0.464, 8.932], [0.792, 4.194, 3.944], [7.387, 2.787, 9.324], [8.457, 6.645, 5.168], [4.237, 4.69, 6.276], [1.681, 6.568, 9.526], [1.391, 5.101, 1.69], [8.133, 9.087, 7.043], [2.952, 2.698, 6.04], [3.477, 1.758, 1.062], [7.658, 0.181, 0.056], [8.482, 9.552, 8.581], [9.71, 5.143, 9.474], [4.221, 7.796, 8.87], [4.498, 2.223, 6.572], [5.53, 7.647, 4.296], [9.339, 0.3, 0.625], [5.493, 6.498, 0.566], [6.627, 6.951, 3.016], [8.292, 5.672, 8.133], [6.69, 4.151, 6.58], [0.509, 7.653, 3.768], [0.73, 7.661, 6.874]], "C": [[3.153, 7.183, 3.167], [1.378, 0.401, 8.094], [9.189, 7.896, 2.971], [4.552, 6.123, 6.806], [3.894, 2.868, 0.049], [6.299, 0.798, 0.518], [8.298, 5.96, 9.744], [3.758, 0.264, 0.888], [4.266, 7.533, 0.497], [9.734, 0.567, 2.145], [0.305, 4.306, 0.802], [5.772, 5.438, 9.48], [3.797, 6.622, 7.909], [4.194, 8.004, 3.695], [9.285, 4.316, 7.922], [2.679, 5.981, 8.436], [1.855, 8.042, 3.114], [5.258, 9.957, 0.954], [5.21, 3.074, 0.921], [1.558, 6.584, 6.119], [1.249, 8.108, 9.467], [6.502, 7.275, 1.461], [4.589, 4.995, 3.808], [8.047, 7.313, 3.725], [8.377, 8.76, 0.087], [9.028, 2.355, 6.456], [6.292, 2.223, 0.287], [5.339, 3.526, 6.238]], "H": [[3.972, 9.073, 3.654], [5.524, 4.108, 0.864], [2.258, 0.725, 8.647], [4.942, 4.822, 9.17], [4.113, 2.579, 9.006], [9.659, 1.498, 6.227], [0.629, 5.938, 9.074], [1.222, 2.085, 4.905], [9.434, 3.921, 1.359], [9.367, 7.427, 1.988], [3.424, 9.875, 9.903], [1.899, 8.694, 0.14], [3.621, 9.209, 6.364], [0.838, 3.412, 0.441], [2.293, 0.857, 5.336], [2.503, 7.068, 5.859], [7.317, 1.903, 2.691], [5.363, 9.558, 8.9], [0.825, 0.417, 2.279], [2.501, 4.947, 8.165], [7.861, 9.783, 5.231], [3.284, 3.767, 0.091], [6.57, 7.458, 6.833], [1.337, 0.949, 7.168], [5.862, 6.154, 8.64], [9.972, 3.516, 3.37], [2.893, 1.956, 3.21], [9.485, 1.594, 2.41], [8.188, 2.282, 5.765], [8.115, 4.893, 3.148], [1.648, 8.353, 2.085], [3.261, 9.64, 1.64], [2.071, 8.988, 3.638]], "N": [[4.79, 8.989, 8.285], [1.813, 4.881, 3.124], [3.359, 2.311, 2.388], [0.609, 4.29, 5.394], [2.13, 1.85, 5.277], [5.134, 0.952, 6.783], [7.53, 9.719, 3.427], [2.123, 6.092, 0.948], [2.88, 4.181, 6.128], [6.281, 1.587, 4.679], [5.014, 3.62, 3.687], [7.387, 9.864, 6.12]]}}, "structure_relaxed_by_dft": {"cubic_cell_side_angstrom": 9.98, "positions_angstrom": {"B": [[3.166, 5.605, 3.398], [5.83, 5.921, 4.228], [7.079, 5.43, 5.505], [7.569, 3.988, 8.074], [7.834, 7.295, 0.528], [9.708, 3.795, 6.462], [7.04, 1.144, 3.534], [9.012, 7.714, 6.381], [0.18, 7.085, 5.356], [4.55, 2.976, 2.409], [7.597, 6.642, 6.74], [6.286, 0.799, 5.935], [5.626, 2.929, 4.766], [8.86, 9.463, 2.843], [4.41, 9.656, 7.087], [8.715, 2.689, 8.039], [7.62, 5.716, 3.85], [7.21, 4.945, 9.45], [1.741, 5.067, 5.967], [8.662, 1.269, 9.197], [3.26, 6.828, 1.381], [6.962, 8.503, 3.999], [5.42, 8.426, 1.119], [5.755, 6.675, 5.93], [1.176, 8.739, 8.085], [9.881, 8.848, 9.638], [0.071, 0.424, 8.895], [0.783, 4.238, 3.986], [7.36, 2.725, 9.316], [8.424, 6.605, 5.149], [4.226, 4.659, 6.303], [1.681, 6.529, 9.535], [1.413, 5.062, 1.706], [8.046, 9.047, 7.077], [2.928, 2.71, 5.982], [3.446, 1.788, 1.041], [7.684, 0.184, 0.071], [8.488, 9.49, 8.593], [9.699, 5.107, 9.545], [4.206, 7.794, 8.86], [4.461, 2.214, 6.535], [5.537, 7.679, 4.357], [9.404, 0.286, 0.614], [5.481, 6.502, 0.596], [6.603, 6.982, 3.002], [8.289, 5.634, 8.15], [6.703, 4.134, 6.604], [0.51, 7.63, 3.768], [0.751, 7.678, 6.827]], "C": [[3.158, 7.2, 3.228], [1.384, 0.336, 8.02], [9.185, 7.888, 2.987], [4.539, 6.121, 6.785], [3.899, 2.855, 0.015], [6.324, 0.792, 0.558], [8.322, 5.962, 9.776], [3.771, 0.294, 0.963], [4.268, 7.545, 0.497], [9.774, 0.535, 2.137], [0.349, 4.268, 0.819], [5.767, 5.471, 9.486], [3.79, 6.612, 7.898], [4.196, 8.033, 3.745], [9.292, 4.31, 7.964], [2.675, 5.933, 8.424], [1.861, 8.032, 3.127], [5.284, 9.95, 0.989], [5.204, 3.062, 0.917], [1.608, 6.635, 6.06], [1.287, 8.068, 9.474], [6.518, 7.281, 1.447], [4.639, 4.993, 3.733], [8.018, 7.333, 3.721], [8.41, 8.744, 0.11], [9.018, 2.377, 6.485], [6.307, 2.216, 0.306], [5.315, 3.512, 6.254]], "H": [[3.976, 9.104, 3.68], [5.525, 4.1, 0.886], [2.298, 0.659, 8.528], [4.954, 4.838, 9.152], [4.164, 2.564, 8.977], [9.647, 1.518, 6.245], [0.613, 5.929, 9.081], [1.163, 2.13, 4.861], [9.511, 3.808, 1.382], [9.366, 7.42, 2.001], [3.403, 9.839, 0.032], [1.934, 8.668, 0.146], [3.541, 9.207, 6.388], [0.925, 3.417, 0.406], [2.241, 0.886, 5.246], [2.51, 7.134, 5.689], [7.31, 1.921, 2.673], [5.332, 9.562, 8.901], [0.863, 0.367, 2.3], [2.519, 4.886, 8.171], [7.915, 9.855, 5.281], [3.297, 3.768, 0.021], [6.566, 7.464, 6.848], [1.302, 0.85, 7.073], [5.882, 6.179, 8.64], [9.97, 3.557, 3.411], [2.768, 2.111, 3.169], [9.54, 1.569, 2.407], [8.143, 2.311, 5.842], [8.122, 4.904, 3.143], [1.613, 8.289, 2.089], [3.28, 9.722, 1.768], [2.057, 9.008, 3.605]], "N": [[4.774, 8.976, 8.279], [1.807, 4.916, 3.149], [3.283, 2.405, 2.35], [0.592, 4.354, 5.437], [2.076, 1.884, 5.219], [5.091, 0.926, 6.732], [7.565, 9.747, 3.449], [2.154, 6.058, 0.952], [2.879, 4.193, 6.103], [6.312, 1.626, 4.682], [5.022, 3.642, 3.655], [7.361, 9.853, 6.133]]}}, "run_times": ["melt and quenches on learned NEPs in LAMMPS, and an anneal on PET-MAD-S 1.6, 6 runs (122 atoms): 5,360 to 6,363 s each on 4 vCPUs (AMD EPYC).", "r²SCAN+rVV10 relaxation in VASP, 6 runs (122 atoms): 328 to 891 s each on 16 vCPUs (AMD EPYC, Intel Xeon).", "r²SCAN response to a field in VASP, 4 runs (122 atoms): 956 to 1,902 s each on 16 vCPUs (AMD EPYC).", "r²SCAN+rVV10 force constants in VASP, 3 runs (122 atoms): 709 to 800 s each on 16 vCPUs (AMD EPYC).", "r²SCAN+rVV10 elastic constants in VASP, 6 runs (122 atoms): 580 to 1,493 s each on 16 vCPUs (AMD EPYC, Intel Xeon).", "HSE06 levels in VASP, 4 runs (122 atoms): 49 to 127 s each on 16 vCPUs (AMD EPYC, Intel Xeon).", "r²SCAN optical spectrum in VASP, 4 runs (122 atoms): 326 to 566 s each on 16 vCPUs (AMD EPYC).", "r²SCAN+rVV10 force constants in VASP, with no result: 345 s on 16 vCPUs (AMD EPYC)."]}